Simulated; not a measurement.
{"formula": "BaCe2ZnS5", "space_group": "I4/mcm", "property": "relaxed structure and formation energy", "method": {"name": "r²SCAN", "program": "dft", "known_error": "On compounds other than oxides and halides in our tests, it missed measured formation enthalpies by 0.06 eV per atom and volumes by 1.6% on average."}, "notes": ["A learned potential took the relaxation's first steps, and DFT finished it. No distortion of lower symmetry was looked for, except any that an order of spins or orbitals brings, so the crystal may be unstable against one.", "The hull is built from a list of measured and predicted phases of these elements, in the same method. Most of those were relaxed by a learned potential and then loosely by DFT, which in a few left the potential's cell as it was.", "A label such as S1 counts that element's sites, in the structure's order.", "The formation energy is relative to bcc Ba, fcc Ce, hcp Zn and orthorhombic S₈.", "Our list of phases has no other structure of this formula, so none was compared.", "r²SCAN leaves the 4f electron of trivalent Ce at the Fermi level, which can make an insulator a metal. A partly filled 4f shell has several states in r²SCAN, and a calculation can end in one that is up to 0.1 eV per atom above the lowest.", "Beside the open 4f shell of trivalent Ce, Eu or Yb, the gap in r²SCAN usually opens at the 4f levels, and was 4 to 8 times too narrow in our tests on five oxides.", "r²SCAN can choose the wrong magnetic order, or give one to a crystal that really has none.", "The moment on Ce is the spin alone, without the orbital moment, which opposes the spin and is usually larger."], "caution": "Some of these results are doubtful; see the notes after them.", "values": {"formation_energy_eV_per_atom": -2.125, "energy_above_hull_meV_per_atom": 3, "cohesive_energy_eV_per_atom": 5.04, "band_gap_eV": 0.56, "gap_is_direct": true, "least_direct_gap_eV": 0.56, "density_g_per_cm3": 4.98, "volume_Å3_per_atom": 23.82, "magnetic_order": "ferromagnetic", "kind_of_order_is_decided_in_this_method": false, "net_moment_μB_per_formula_unit": 2.0, "dimensions_of_bonding": 3, "is_polar": false, "nearest_neighbours_Å": {"Zn–S": 2.29, "Ce–S": 2.8, "Ba–S": 3.4}, "neighbours": {"Ba": "10 S (8 at 3.40 and 2 at 3.41 Å)", "Ce": "8 S (2 at 2.80, 2 at 2.97 and 4 at 3.09 Å) and 1 Ce at 3.64 Å", "Zn": "4 S at 2.29 Å [ZnS₄ tetrahedron, angles 94 to 118°]", "S1": "4 Ce at 2.97 Å and 2 Ba at 3.41 Å", "S2": "1 Zn at 2.29 Å, 3 Ce (1 at 2.80 and 2 at 3.09 Å) and 2 Ba at 3.40 Å"}, "shortest_distances_of_other_pairs_Å": {"Ce–Zn": 3.87, "Ba–Zn": 3.96}, "lowest_mixture_of_other_formulas": [{"formula": "BaCe2S4", "space_group": "Pnma", "share_of_atoms": 0.778, "formation_energy_eV_per_atom": -2.456, "structure_is_by_analogy": true}, {"formula": "ZnS", "space_group": "F-43m", "share_of_atoms": 0.222, "formation_energy_eV_per_atom": -0.982, "structure_is_from": "the Materials Project"}], "energy_above_that_mixture_meV_per_atom": 3}, "measured": ["Measured at an unlisted temperature: a = 7.910 Å and c = 13.658 Å (Wakeshima and Hinatsu, Journal of Solid State Chemistry 159, 163, 2001; COD 1526913). The relaxed volume is 0.3% larger. In the measured cell, the relaxed fractional coordinates put every atom within 0.01 Å of its measured place.", "Measurements find no magnetic order, down to 0.073 K, by heat capacity, on a single crystal (Ma et al., arXiv:2412.17913, 2024).", "The measured effective moment of the f ion is 2.52 μB, fitted from 120 to 300 K, from a Curie–Weiss fit (Ma et al., arXiv:2412.17913, 2024).", "Measured: volume 23.74 Å³/atom (diffraction)."], "structure": {"cell": {"a": 7.925, "c": 13.652}, "sites": [["Ba", "4a", 0, 0, 0.25], ["Ce", "8h", 0.1625, 0.6625, 0], ["Zn", "4b", 0, 0.5, 0.25], ["S", "4c", 0, 0, 0], ["S", "16l", 0.15, 0.65, 0.3643]], "relaxed_in": "r²SCAN", "before_relaxation": {"source": "a measured one from the Crystallography Open Database", "space_group": "I4/mcm", "cell": {"a": 7.91, "c": 13.658}, "sites": [["Ba", "4a", 0, 0, 0.25], ["Ce", "8h", 0.162, 0.662, 0], ["Zn", "4b", 0, 0.5, 0.25], ["S", "4c", 0, 0, 0], ["S", "16l", 0.1505, 0.6505, 0.3641]]}}, "notes_on_the_results": {"notes": ["Through its 10 S, Ba shares faces with 8 Ce, edges with 4 Ba and 4 Zn, and corners with 2 Ba and 8 Ce. Through its 8 S, Ce shares faces with 4 Ba and 5 Ce, edges with 2 Zn, and corners with 4 Ba, 2 Ce and 2 Zn. Through its 4 S, Zn shares edges with 4 Ba and 4 Ce, and corners with 4 Ce.", "The relaxed crystal is itself among the listed phases, one from the Materials Project, and the Materials Project or the COD lists a sample in its space group.", "The magnetic order is undecided, since the lowest states are too close to rank with confidence.", "The gap depends on the order: in r²SCAN and on the same k-points, another state, with opposed spins and no net moment, has a gap that is 0.16 eV wider.", "A distortion to a lower symmetry strains the crystal by up to 0.3% and shifts atoms by up to 0.05 Å, which is averaged out in the structure that is given. Before that averaging, Ce has 8 S at 2.80 to 3.13 Å.", "The band gap is direct, at the zone-boundary point k = (0, 0, 1). Both edges of the gap belong to the majority spin. Here k is in the reciprocal axes of the conventional cell."]}, "run_times": {"relaxation_and_ground_state": ["r²SCAN single point, 4 runs (18 atoms): from 26 s (75 k-points, light settings) to 82 s (3×3×3 k-mesh, spin-polarised) on 4 vCPUs (AMD EPYC), summing to 4.0 min.", "r²SCAN single point, 16 runs (spin-polarised): from 29 s (36 atoms, 32 k-points, light settings) to 5.5 min (18 atoms, 96 k-points) on 16 vCPUs (AMD EPYC), summing to 31 min.", "r²SCAN relaxation, 5 runs (18 atoms, spin-polarised): from 1.8 min (5×5×5 k-mesh, 5 steps) to 14 min (96 k-points, 6 steps) on 16 vCPUs (AMD EPYC), summing to 28 min.", "r²SCAN single point with band energies, 2 runs (18 atoms, 96 k-points, spin-polarised): 2.4 min (bands at 9 k-points) and 2.8 min (bands at 54 k-points) on 16 vCPUs (AMD EPYC).", "Together these used 17 vCPU-hours."]}}